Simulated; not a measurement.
{"formula": "CsNdNb2O7", "space_group": "Pmc2_1", "property": "piezoelectric response", "method": {"name": "r²SCAN, from the Berry phases and stresses of strained cells, the Born charges and the vibrations at Γ, at 0 K", "program": "our DFT code", "known_error": "In our tests of r²SCAN on three crystals like wurtzite, d₃₃ was 2 to 20% from the measured one, and a soft crystal's coefficients, or those whose electrons' and atoms' parts largely cancel, can be much further off; none of those tests used our PAW files with 4f in the core."}, "notes": ["The coefficients are the independent ones of one domain, in Voigt's notation, with x along a and y in the plane of a and b. e is for a held strain, and d for a free crystal. Both change sign in the inverted crystal.", "The remaining notes are on the crystal's structure and ground state.", "Nd is calculated as trivalent, with its 4f electrons held in the core, so their moment and levels are left out. Its PAW file is pslibrary's, regenerated with an added f projector that was set by agreement with VASP.", "The gap in r²SCAN is usually too narrow, but the 4f levels that are left out, above all Pr's and Tb's, can really lie inside a wide gap, and make the real one narrower still."], "structure": {"cell": {"a": 11.315, "b": 5.441, "c": 5.48}, "sites": [["Cs", "2a", 0, 0.2378, 0], ["Nd", "2b", 0.5, 0.2502, 0.0234], ["Nb", "4c", 0.2985, 0.249, 0.4875], ["O", "2b", 0.5, 0.1774, 0.4601], ["O", "4c", 0.1445, 0.2993, 0.4954], ["O", "4c", 0.3098, 0.0531, 0.1742], ["O", "4c", 0.3556, 0.4674, 0.7571]], "relaxed_in": "r²SCAN", "starting_structure": "a measured one from the Crystallography Open Database"}, "values": {"largest_longitudinal_e_C_per_m2": 1.66, "largest_longitudinal_d_pC_per_N": 10.1, "largest_shear_d_pC_per_N": 21.3, "size_of_hydrostatic_d_pC_per_N": 4.2, "largest_longitudinal_g_mV_m_per_N": 38.6, "largest_thickness_coupling_k2_percent": 5.6, "largest_shear_thickness_coupling_k2_percent": 13.0, "largest_clamped_film_e31f_C_per_m2": 1.05, "largest_harvesting_figure_GPa": 4.2, "e_C_per_m2": {"e15": 0.02, "e24": 1.77, "e31": 0.05, "e32": 0.0, "e33": 1.16}, "d_pC_per_N": {"d15": 0.7, "d24": 21.3, "d31": -2.5, "d32": -2.4, "d33": 9.0}, "elastic_constants_GPa": {"C11": 89.6, "C12": 47.4, "C13": 42.6, "C22": 168, "C23": 56.8, "C33": 155, "C44": 83.2, "C55": 27.0, "C66": 25.3}}, "ground_state": {"method": "r²SCAN", "program": "our DFT code", "energy_above_hull_meV_per_atom": 13, "magnetic_order_without_4f_moments": "none"}, "notes_on_the_results": {"notes": ["The longitudinal e is largest in size along (x, y, z) = (0.00, 0.71, 0.70), at +1.66 C/m². Of that, −0.03 comes from the electrons with the atoms held, and +1.69 from the atoms' shifts.", "A plate's most nearly longitudinal thickness vibration has a coupling k² of up to 5.6%, with the plate's normal along (x, y, z) = (0.00, 0.74, 0.67). Along it, the static permittivity with the cell held is 27.8, and the stiffness against stretching is 193 GPa. A shear thickness vibration's k² is up to 13.0%, with the normal along b. Its motion is along (x, y, z) = (0.00, 0.00, 1.00), with an e of 1.77 C/m² in size and a stiffness at zero field of 83.2 GPa. The static permittivity along that normal is 28.6.", "In a film that its substrate holds in the plane, the transverse coefficient e₃₁,f, which is the charge on its faces for a stretch in the plane, is up to 1.05 C/m² in size, with the film's normal along (x, y, z) = (0.00, 0.73, 0.69). With that normal, e₃₁,f is −1.05 C/m² for a stretch along (x, y, z) = (0.00, −0.69, 0.73), against −0.34 for one across that. Of the −1.05, +0.06 comes from the electrons with the atoms held, and −1.11 from the atoms' shifts, to which the vibration at 216 cm⁻¹ (74% O and 22% Nb, by kinetic energy) gives −0.72. The harvesting figure e₃₁,f²/ε is up to 4.2 GPa, with the normal along (x, y, z) = (0.00, 0.72, 0.70), where the film's relative permittivity is 29.8.", "In size, the largest longitudinal d is 10.1 pC/N, along (x, y, z) = (0.00, 0.60, 0.80). The largest voltage coefficient g of a plate with electrodes on its faces, which is d over the free crystal's permittivity, both along its normal, is 38.6 mV m/N, along (x, y, z) = (0.00, 0.52, 0.85). The largest shear coefficient of any cut is 21.3 pC/N in size, with the field along b, and the shear in a plane that contains the field. The hydrostatic coefficient, which is the polarisation that an equal pressure on all sides gives, is 4.2 pC/N in size. For a field along the polar axis, in whichever sense gives the larger result, the least of the three principal strain coefficients is −2.5 pC/N."]}, "run_times": {"this_property": ["Our DFT code, r²SCAN DFPT Γ-point phonons, permittivity and Born charges with their ground state (22 atoms, 36 k-points, 144-point k-mesh for the field's response in a reduced basis): 6.1 min on 16 vCPUs (AMD EPYC).", "Our DFT code, r²SCAN single point with Berry-phase polarisation, 4 runs (22 atoms, 75 k-points): 45 to 98 s each on 4 vCPUs (Intel Xeon), summing to 5.1 min.", "Our DFT code, r²SCAN single point with Berry-phase polarisation, 3 runs (22 atoms, 75 k-points): 8 to 18 s each on 16 vCPUs, summing to 34 s.", "Together these used 2.1 vCPU-hours."]}}